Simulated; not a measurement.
{"formula": "ThSi2", "space_group": "P6/mmm", "property": "plasma frequency and Fermi velocity", "method": {"name": "r²SCAN", "program": "Our DFT code and BoltzTraP2 26.3.1", "known_error": "In our tests on 28 metals, its plasma frequencies missed the measured ones by 13% in the median and were mostly too high, most of all in the magnets Fe and FeSn, at 1.7 and 2.6 times the measured."}, "notes": ["BoltzTraP2 interpolated the bands from 624 irreducible k-points. The sums over the Fermi surface are at 300 K, without spin–orbit coupling. The plasma frequency is Drude's, unscreened. All electrons are taken to have one mean free path λ, which isn't calculated. Correlations that make electrons heavier are left out."], "caution": "The crystal's structure or ground state is in some doubt; see the notes after the results.", "values": {"plasma_frequency_eV": 5.45, "rms_fermi_velocity_1e5_m_per_s": 7.5, "resistivity_times_mean_free_path_1e-16_ohm_m2": 13.0, "lowest_plasma_frequency_eV": 4.34, "highest_plasma_frequency_eV": 5.93, "resistivity_times_mean_free_path_along_best_axis_1e-16_ohm_m2": 11.4, "resistivity_times_mean_free_path_along_worst_axis_1e-16_ohm_m2": 18.4}, "structure": {"cell": {"a": 4.113, "c": 4.182}, "sites": [["Th", "1a", 0, 0, 0], ["Si", "2d", "1/3", "2/3", 0.5]], "relaxed_in": "r²SCAN", "starting_structure": "a measured one from the Crystallography Open Database"}, "ground_state": {"method": "r²SCAN", "program": "our DFT code", "energy_above_hull_meV_per_atom": 0, "magnetic_order": "none"}, "notes_on_the_results": {"notes": ["The plasma frequency is 5.93 eV in the ab plane and 4.34 along c, with a root mean square of 5.45. On their own k-mesh, these sums have 0.41 states per eV and atom at the Fermi level.", "The resistivity times λ is 11.4 × 10⁻¹⁶ Ω m² in the ab plane and 18.4 along c, with a harmonic mean of 13.0.", "The remaining notes are on the crystal's structure and ground state.", "Only estimates put some other structures of this formula higher, so one may still be lower. They rest partly on a stored DFT result in VASP's r²SCAN, shifted by a fit to the scale of our DFT code's r²SCAN, and partly on a structure that a learned potential relaxed, and DFT didn't."]}, "run_times": {"this_property": ["Our DFT code, r²SCAN single point with band energies, 5 runs (3 atoms, 10×10×10 k-mesh): from 7 s (bands at 96 k-points) to 11 s (bands at 624 k-points) on 4 vCPUs (AMD EPYC), summing to 44 s.", "BoltzTraP2, band interpolation and Boltzmann transport, 3 runs (3 atoms, 5 bands): from 10 s (96 irreducible k-points) to 13 s (624 irreducible k-points) on 4 vCPUs, summing to 33 s.", "Together these used 5.1 vCPU-minutes."]}}